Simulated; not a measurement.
{"title": "Selective deposition: binding and first reactions of SiH₄ [silane] on dried amorphous SiO₂, with strained, exposed Si and 1.4 free OH per nm²", "notation": "A star marks what is bound to the surface.", "series": [{"series": "Selective deposition: SiH₄ [silane] on each surface", "what_changes": "the surface"}, {"series": "Selective deposition: each precursor on dried amorphous SiO₂, with strained, exposed Si and 1.4 free OH per nm²", "what_changes": "the precursor"}], "method": {"slab": "The slab was cut from a glass that the learned potential PET-MAD-S 1.6 quenched from the melt, and that r²SCAN+rVV10 relaxed to zero stress. Its lower part is held, and the cut bonds there are capped with H or OH. That potential chose which silanols to condense, and annealed the top, and r²SCAN+rVV10 then chose among several forms. For this record DFT relaxed all but the 34 held atoms of the slab's 95 (Si₂₉H₈O₅₈), in a periodic cell of 12.05 by 12.04 Å at 91° (1.45 nm²) that is 27.5 Å high.", "dft": "Plane-wave PAW DFT, with a cutoff of 540 eV (around which the plane waves fade out), the Γ point alone, Gaussian smearing of 0.01 eV and a dipole correction. Each gas is one molecule in a box, at the same cutoff. Structures were converged on r²SCAN+rVV10's own forces, to 0.03 eV/Å unless a doubt says otherwise, by our optimiser, in which a learned potential only chooses the next point. Each energy is then a single point with a search for lower electronic states, magnetic ones included. The values in HSE06-D3(BJ), optB88-vdW, rev-vdW-DF2 and ωB97M-V are such single points on r²SCAN+rVV10's structures, and not those methods' own minima or saddles.", "search_for_poses": "Poses of the whole molecule were proposed by the learned potential PET-MAD-S 1.6.0 and another learned potential, from 208 starts and by brief heating. DFT relaxed 7 of the lowest. The bound state is the lowest that stayed whole, of those and of the reactions' own starts, and a lower one may exist.", "search_for_reactions": "The sorts of reaction were chosen by rule, from the molecule's groups and the face's sites. Each was searched with the potential PET-MAD (PET-MAD-S 1.6, learned from r²SCAN without spin), with D3(BJ) added, from many docked starts at a few sites of each kind and from the lowest poses, by climbing from half-made bonds and by driving them. A second search with a learned potential proposed further paths. DFT followed the likeliest paths of the likeliest sorts, going by their tops and by how firmly their products are held. A product is its own path's, and a lower one may lie at another site. A saddle has a negative curvature in DFT, and was followed down on both sides. No barrier was searched for between the gas, the bound state and a path's own start. A lower path, or another reaction altogether, may exist.", "warnings": "The optimiser's points go through the program's interface for dynamics, which can warn of a trajectory's energy whenever the search jumps to an unrelated structure. A real change of electronic state at a given structure shows against its single point, and is then listed as a doubt.", "states": "All of these are r²SCAN+rVV10's, unless a key names another method. An atom's number is its place in the cell, and a bonded neighbour is any atom within about 1.3 times the sum of the covalent radii, which at a saddle can be a mere contact. Energies count from the surface before the step, with any arriving gas far away. An imaginary wavenumber is from DFT's curvature along a direction that the optimiser's model gave, so its size is a lower limit. A slab's gap and edges are those of the whole thin slab at its k-points, surface states and underside included, so they aren't the material's own. Where a molecule has no bound empty level, its LUMO is a state of its box. The dipole is the whole cell's, and is positive where its positive end is on top. Lists of vibrations hold the other atoms still, and so can give a smaller imaginary one. Positions are those of the molecule and the atoms that hold it, with the vacuum along +z."}, "known_errors": ["This method's transition states missed our check against measurements: r²SCAN+rVV10 put 18 of 19, mostly of small molecules on silicon and metals, lower against the gas than experiments do, and was off by 0.38 eV on average (76% of their mean size, or 3.7 decades in a rate at 250 °C), and rev-vdW-DF2 by 0.30 eV (59%). A second check judged r²SCAN+rVV10's mean errors by pass marks that we fixed beforehand. Its measurements are mostly of small molecules, and its desorptions mostly of weakly bound ones, near 200 K. The 55 free-energy barriers to desorption from metals were 22% off, mostly too high, which passes, but is no better than guessing one value for all (rev-vdW-DF2 was 30% off, mostly too low, and misses). Without Au and Ag r²SCAN+rVV10's error is 32%, which would miss. The 31 on bare oxides and graphite were 18% off, which passes (rev-vdW-DF2 was 29% off, and misses). The 20 prefactors of desorption were 1.5 decades off, mostly too high, which only just passes, but is no better than guessing one value for all. The 16 free-energy barriers to a first reaction on metals were 26% off, mostly too low, which misses (rev-vdW-DF2 was 26% off, mostly too low, and misses). The 14 free-energy barriers to a layer's decomposition on metals were 51% off, mostly too high, which misses, and is no better than guessing one value for all (rev-vdW-DF2 was 50% off, and misses). The worst was four times too high, in a perfect layer that left its fragments no free site, and 3 more layers gave no value. The 10 chances that a precursor reacts at a collision were 4.2 decades off, too high in 8, which misses, and is no better than guessing one value for all (rev-vdW-DF2 was 4.0 decades off, too high in 8, and misses). About half of those references are our estimates from the dose that saturates a face, whereas the calculation is for its best site. The 12 chances that H₂ or CH₄ reacts at a collision with a metal were 1.6 decades off, too high in 12, which passes (rev-vdW-DF2 was 1.0 decades off, too high in 10, and passes). The 43 full layers' densities were 27% off, which misses. On metals the outcome was right for 42 of 43 molecules that react on heating, and 18 of 27 that leave whole, which misses. Another 5 of its slowest cases hadn't ended. No rate was checked for a precursor of Mo, Ru or Hf, on a native oxide, or for any precursor on a layer.", "In r²SCAN+rVV10, 39 bound states moved by 0.02 eV on average (1% of the binding), and by 0.2 eV at most. The tops of 34 fastest reactions moved by 0.11 eV (11% of the barrier): four were lower by 0.1 to 0.5 eV, and three were higher, the worst by 0.8 and 1.2 eV. Once a slower reaction's top fell by 0.5 eV, which made it the fastest. Both searches share their potentials and their rules for sites, so they can miss the same path.", "Outside the rates, energies are electronic ones, extrapolated to no smearing, with no zero-point, thermal or entropy terms and no spin–orbit coupling. They hold for this slab and coverage, and the slab's size wasn't varied for this case.", "The face is one ideal slab, without steps, defects or impurities other than any that its description names, and it carries one such molecule in each cell.", "These are calculated steps on ideal slabs, and no forecast of whether or where a film grows, even where the methods agree. A rule that we built on such steps called 22 of 50 published cases of selective deposition rightly (44%), where always saying “no selectivity” gets 25.", "The dried SiO₂ slab isn't in its lowest form. The values here count from the slab as it was prepared, unless they say otherwise."], "doubts": ["This is one patch of 1.5 nm² of one glass, whose sites differ from each other and from other patches'. It has strained small rings, and hollows about 5 Å deep. Its two silanols are a vicinal pair, with no hydrogen bond. One top Si is strongly flattened, and may be unusually reactive."], "binding": {"value": {"quantity": "adsorption energy, which is negative where it binds. With its sign turned it's the barrier to desorption, if none lies in the way of adsorption", "eV": {"r²SCAN+rVV10": -0.31, "HSE06-D3(BJ)": -0.4, "optB88-vdW": -0.43, "rev-vdW-DF2": -0.3, "ωB97M-V": -0.34}, "agreement": "The slab's 5 methods with dispersion agree on the sign, and span 0.13 eV, or 42% of r²SCAN+rVV10's value."}, "relaxed_poses_above_the_lowest_in_r²SCAN+rVV10_eV": "0.00 (it reacted), 0.03 (it reacted), 1.19, 1.19, 1.20, 1.23, 1.23. These are the relaxations' own energies, before any search for a lower magnetic state.", "held_by": "no bond or hydrogen bond, going by distances", "shortest_distances_Å": {"its H to the face's H": 2.15}, "states": {"the surface alone": {"bonded_neighbours_Å": {"O56": "Si41 1.64, Si62 1.65", "H95": "O94 0.96"}, "bader_charges_e": {"O56": -1.67, "H95": 0.61}, "gap_eV": {"r²SCAN+rVV10": 5.8, "HSE06-D3(BJ)": 6.91}, "band_edges_from_the_vacuum_eV": {"r²SCAN+rVV10": {"highest_filled": -8.0, "lowest_empty": -2.2}, "HSE06-D3(BJ)": {"highest_filled": -8.93, "lowest_empty": -2.02}}, "dipole_e_Å": -0.41}, "the free molecule": {"bonded_neighbours_Å": {"Si96": "H97 1.48, H99 1.48, H98 1.48, H100 1.48", "H99": "Si96 1.48"}, "bader_charges_e": {"Si96": 2.77, "H99": -0.69}, "homo_lumo_gap_eV": {"r²SCAN+rVV10": 8.81, "HSE06-D3(BJ)": 9.02}}, "the bound molecule": {"bonded_neighbours_Å": {"O56": "Si62 1.65, Si41 1.65", "H95": "O94 0.96", "Si96": "H100 1.48, H97 1.48, H98 1.48, H99 1.49", "H99": "Si96 1.49"}, "bader_charges_e": {"O56": -1.68, "H95": 0.61, "Si96": 2.77, "H99": -0.7, "sum over the atoms from the gas": 0.02}, "gap_eV": {"r²SCAN+rVV10": 5.79, "HSE06-D3(BJ)": 6.92}, "dipole_e_Å": -0.38}}, "vibrations": {"method": "r²SCAN+rVV10, harmonic, with imaginary wavenumbers written as negative", "moving_atoms": "H4Si", "zero_point_energy_less_the_reactants_eV": 0.04, "wavenumbers_per_cm": [2245, 2243, 2233, 2194, 977, 965, 906, 903, 893, 225, 181, 136, 72, 52, 37]}, "positions_Å": "Si41 1.37 3.32 11.77; O56 1.78 4.63 12.68; Si62 1.20 6.17 12.75; O94 -0.02 5.16 15.86; H95 0.91 5.21 16.10; Si96 3.90 4.05 15.23; H97 4.81 3.86 16.39; H98 4.68 4.38 14.02; H99 2.98 5.18 15.55; H100 3.09 2.83 15.02"}, "reactions": [{"sort": "scission of its Si–H bond", "equation": "SiH₄ → SiH₃* + H*, opening one of the face's Si–O bonds", "reacting_bonds": {"where_the_path's_search_began": "with the molecule's Si brought to an O atom bonded to two Si, and its H to a Si atom bonded to four O, across the bond between those", "bonds_to_form": ["Si96–O78", "H99–Si71"], "bonds_to_break": ["Si96–H99", "O78–Si71"]}, "outcome": "One saddle was found on the path.", "clusters": "A value “on a cluster” is the slab's in ωB97M-V, plus the named method's less ωB97M-V's on H10O4Si3, which is cut from each structure around the reacting atoms, with H on its 6 cut bonds. A gas is its own cluster. Those runs are the DFT code's, all-electron and scalar-relativistic, with the functionals in x2c-TZVPPall with added diffuse functions, and with no counterpoise correction. CCSD(T) is on restricted Hartree–Fock orbitals, with a frozen core and frozen natural orbitals, in x2c-TZVPPall, and MP2 adds the step to x2c-QZVPPall with diffuse functions, without extrapolating. Whatever the cluster leaves out, such as most of a molecule's binding by dispersion, stays the hybrid's. As a test of the cut, the change from r²SCAN+rVV10 to ωB97M-V in the barrier differs by 0.00 eV between cluster and slab, or 2% of that value.", "values": [{"quantity": "barrier, from the bound molecule to the highest saddle", "eV": {"r²SCAN+rVV10": 0.34, "HSE06-D3(BJ)": 0.38, "optB88-vdW": 0.44, "rev-vdW-DF2": 0.38, "ωB97M-V": 0.44}, "agreement": "The slab's 5 methods with dispersion span 0.10 eV, or 29% of r²SCAN+rVV10's value."}, {"quantity": "energy of the highest saddle, from the reactants apart", "eV": {"r²SCAN+rVV10": 0.04, "CCSD(T) on a cluster": 0.16, "HSE06-D3(BJ)": -0.03, "optB88-vdW": 0.01, "rev-vdW-DF2": 0.08, "ωB97M-V": 0.1}, "agreement": "The slab's 5 methods with dispersion lie on both sides of zero, and span 0.13 eV, about a value near zero."}, {"quantity": "reaction energy with all the products on the surface, from the reactants apart", "eV": {"r²SCAN+rVV10": -1.49, "CCSD(T) on a cluster": -1.53, "HSE06-D3(BJ)": -1.54, "optB88-vdW": -1.54, "rev-vdW-DF2": -1.4, "ωB97M-V": -1.52}, "agreement": "The slab's 5 methods with dispersion agree on the sign, and span 0.14 eV, or 9% of r²SCAN+rVV10's value."}], "notes": ["Where two minima follow each other on the path, the saddle between them wasn't located. They can differ in conformation or in bonding.", "In the potential, 2 of the 19 paths that were found reached the product with no saddle."], "states": [{"state": "the path's start", "is": "a minimum", "energy_eV": -0.21, "lengths_Å": {"Si96–O78": 3.17, "H99–Si71": 3.03, "Si96–H99": 1.48, "O78–Si71": 1.68}, "bonded_neighbours_Å": {"Si71": "O65 1.65, O66 1.66, O78 1.68, O90 1.68", "O78": "Si74 1.64, Si71 1.68", "Si96": "H98 1.48, H97 1.48, H99 1.48, H100 1.49", "H99": "Si96 1.48"}, "bader_charges_e": {"Si71": 3.31, "O78": -1.67, "Si96": 2.77, "H99": -0.69, "sum over the atoms from the gas": 0.03}, "gap_eV": {"r²SCAN+rVV10": 5.83, "HSE06-D3(BJ)": 6.95}, "dipole_e_Å": -0.32}, {"state": "the saddle", "is": "a saddle", "energy_eV": 0.04, "lengths_Å": {"Si96–O78": 2.12, "H99–Si71": 1.68, "Si96–H99": 1.59, "O78–Si71": 1.79}, "angles_deg": {"H99–Si96–O78": 73, "Si71–O78–Si96": 90, "Si96–H99–Si71": 117, "O78–Si71–H99": 80}, "imaginary_wavenumber_per_cm": 142, "bonded_neighbours_Å": {"Si71": "O65 1.67, O66 1.69, O90 1.70, O78 1.79, H99 1.68", "O78": "Si74 1.63, Si71 1.79, Si96 2.12", "Si96": "H98 1.47, H100 1.48, H97 1.50, H99 1.59, O78 2.12", "H99": "Si96 1.59, Si71 1.68"}, "bader_charges_e": {"Si71": 3.29, "O78": -1.68, "Si96": 2.85, "H99": -0.75, "sum over the atoms from the gas": 0.06}, "gap_eV": {"r²SCAN+rVV10": 5.67, "HSE06-D3(BJ)": 6.67}, "dipole_e_Å": -0.19}, {"state": "intermediate 1", "is": "a minimum", "energy_eV": -1.49, "lengths_Å": {"Si96–O78": 1.64, "H99–Si71": 1.46, "Si96–H99": 2.67, "O78–Si71": 2.7}, "bonded_neighbours_Å": {"Si71": "H99 1.46, O66 1.64, O65 1.65, O90 1.67", "O78": "Si74 1.62, Si96 1.64", "Si96": "H98 1.48, H100 1.48, H97 1.49, O78 1.64", "H99": "Si71 1.46"}, "bader_charges_e": {"Si71": 3.23, "O78": -1.69, "Si96": 2.95, "H99": -0.7, "sum over the atoms from the gas": 0.16}, "gap_eV": {"r²SCAN+rVV10": 6.03, "HSE06-D3(BJ)": 7.12}, "dipole_e_Å": -0.2}, {"state": "the path's end", "is": "a minimum", "energy_eV": -1.49, "lengths_Å": {"Si96–O78": 1.64, "H99–Si71": 1.46, "Si96–H99": 2.66, "O78–Si71": 2.7}, "bonded_neighbours_Å": {"Si71": "H99 1.46, O66 1.64, O65 1.66, O90 1.67", "O78": "Si74 1.62, Si96 1.64", "Si96": "H97 1.48, H98 1.48, H100 1.49, O78 1.64", "H99": "Si71 1.46"}, "bader_charges_e": {"Si71": 3.23, "O78": -1.69, "Si96": 2.95, "H99": -0.7, "sum over the atoms from the gas": 0.16}, "gap_eV": {"r²SCAN+rVV10": 6.04, "HSE06-D3(BJ)": 7.13}, "dipole_e_Å": -0.2}], "vibrations_at_its_top": {"method": "r²SCAN+rVV10, harmonic, with imaginary wavenumbers written as negative", "moving_atoms": "H4OSi2", "zero_point_energy_less_the_reactants_eV": 0.08, "wavenumbers_per_cm": [2278, 2247, 2155, 1848, 1510, 1048, 1006, 871, 824, 776, 639, 634, 546, 533, 483, 398, 282, 192, 178, 41, -100]}, "positions_Å": {"the saddle": "O65 10.33 1.50 13.41; O66 10.39 -0.88 13.96; Si71 9.40 0.45 14.31; Si74 7.35 2.76 14.62; O78 8.69 1.93 15.03; O90 7.89 -0.33 14.46; Si96 9.91 1.68 16.75; H97 10.92 1.09 17.68; H98 8.66 1.72 17.51; H99 10.11 0.40 15.83; H100 10.53 2.94 16.31", "the path's end": "O65 10.12 1.40 13.48; O66 10.54 -1.14 13.86; Si71 9.61 0.11 14.39; Si74 7.30 2.95 14.71; O78 8.60 2.37 15.48; O90 7.97 -0.22 14.47; Si96 9.63 2.76 16.70; H97 9.54 1.74 17.77; H98 9.31 4.09 17.24; H99 10.05 0.30 15.78; H100 11.01 2.78 16.16"}}, {"sort": "a reaction in which the face's Si–O bond parts", "equation": "SiH₄ → SiH₃* + H*", "reacting_bonds": {"where_the_path's_search_began": "as in a pose that reacted while it was relaxed", "bonds_to_form": ["H99–Si71", "Si96–O78"], "bonds_to_break": ["Si71–O78"], "bonds_free_to_break_or_stay": ["Si96–H99"]}, "outcome": "One saddle was found on the path.", "clusters": "A value “on a cluster” is the slab's in ωB97M-V, plus the named method's less ωB97M-V's on H10O4Si3, which is cut from each structure around the reacting atoms, with H on its 6 cut bonds. A gas is its own cluster. Those runs are the DFT code's, all-electron and scalar-relativistic, with the functionals in x2c-TZVPPall with added diffuse functions, and with no counterpoise correction. CCSD(T) is on restricted Hartree–Fock orbitals, with a frozen core and frozen natural orbitals, in x2c-TZVPPall, and MP2 adds the step to x2c-QZVPPall with diffuse functions, without extrapolating. Whatever the cluster leaves out, such as most of a molecule's binding by dispersion, stays the hybrid's. As a test of the cut, the change from r²SCAN+rVV10 to ωB97M-V in the barrier differs by 0.00 eV between cluster and slab, or 1% of that value.", "values": [{"quantity": "barrier, from the bound molecule to the highest saddle", "eV": {"r²SCAN+rVV10": 0.35, "HSE06-D3(BJ)": 0.38, "optB88-vdW": 0.44, "rev-vdW-DF2": 0.38, "ωB97M-V": 0.45}, "agreement": "The slab's 5 methods with dispersion span 0.10 eV, or 29% of r²SCAN+rVV10's value."}, {"quantity": "energy of the highest saddle, from the reactants apart", "eV": {"r²SCAN+rVV10": 0.04, "CCSD(T) on a cluster": 0.16, "HSE06-D3(BJ)": -0.02, "optB88-vdW": 0.02, "rev-vdW-DF2": 0.08, "ωB97M-V": 0.11}, "agreement": "The slab's 5 methods with dispersion lie on both sides of zero, and span 0.13 eV, about a value near zero."}, {"quantity": "reaction energy with all the products on the surface, from the reactants apart", "eV": {"r²SCAN+rVV10": -1.47, "CCSD(T) on a cluster": -1.5, "HSE06-D3(BJ)": -1.51, "optB88-vdW": -1.52, "rev-vdW-DF2": -1.37, "ωB97M-V": -1.5}, "agreement": "The slab's 5 methods with dispersion agree on the sign, and span 0.15 eV, or 10% of r²SCAN+rVV10's value."}], "states": [{"state": "the saddle", "is": "a saddle", "energy_eV": 0.04, "lengths_Å": {"H99–Si71": 1.68, "Si96–O78": 2.12, "Si71–O78": 1.79, "Si96–H99": 1.59}, "angles_deg": {"O78–Si71–H99": 80, "Si96–H99–Si71": 117, "Si71–O78–Si96": 90, "H99–Si96–O78": 72}, "imaginary_wavenumber_per_cm": 139, "bonded_neighbours_Å": {"Si71": "O65 1.67, O66 1.69, O90 1.70, O78 1.79, H99 1.68", "O78": "Si74 1.63, Si71 1.79, Si96 2.12", "Si96": "H98 1.47, H100 1.48, H97 1.49, H99 1.59, O78 2.12", "H99": "Si96 1.59, Si71 1.68"}, "bader_charges_e": {"Si71": 3.29, "O78": -1.68, "Si96": 2.85, "H99": -0.75, "sum over the atoms from the gas": 0.06}, "gap_eV": {"r²SCAN+rVV10": 5.67, "HSE06-D3(BJ)": 6.67}, "dipole_e_Å": -0.21}, {"state": "the path's end", "is": "a minimum", "energy_eV": -1.47, "lengths_Å": {"H99–Si71": 1.46, "Si96–O78": 1.64, "Si71–O78": 2.69, "Si96–H99": 2.67}, "bonded_neighbours_Å": {"Si71": "H99 1.46, O66 1.65, O65 1.65, O90 1.68", "O78": "Si74 1.62, Si96 1.64", "Si96": "H98 1.48, H100 1.48, H97 1.49, O78 1.64", "H99": "Si71 1.46"}, "bader_charges_e": {"Si71": 3.23, "O78": -1.69, "Si96": 2.95, "H99": -0.7, "sum over the atoms from the gas": 0.16}, "gap_eV": {"r²SCAN+rVV10": 6.04, "HSE06-D3(BJ)": 7.14}, "dipole_e_Å": -0.2}]}], "other_sorts_that_were_searched": [{"sort": "exchange of its H with the face's O–H", "equation": "O–H* + SiH₄ → O–SiH₃* + H₂", "outcome": "The potential ranked it behind those above, so DFT didn't follow it."}], "rates": {"about": "Rates are by transition-state theory, from each named method's energies on r²SCAN+rVV10's structures, with a value for each temperature. The spread is the range of the methods' logarithms. rev-vdW-DF2 and optB88-vdW are close kin, so their agreement shows little. Gases are ideal, with their translation, rigid rotation, symmetry number and spin. Calculated vibrations are r²SCAN+rVV10's harmonic ones, of the whole molecule and of the surface's light atoms that it engages. A small imaginary one counts as real, and any under 50 cm⁻¹ is raised to that. Estimated vibrations come from a rule of ours, which turns a gas's rigid motions into soft vibrations and is fitted to calculated ones, so their prefactors are only typical ones. On 919 calculated states, most of them outside that fit, it misses the free energy's thermal part by 12% on average (about 13-fold in a rate at 280 °C), and by far more with bulky ligands, so it's shifted to match a like calculated state where there is one. Every site is taken to cover 0.2 nm², to match the calculated one, to ignore its neighbours and to trap each molecule that strikes it while it's empty. Desorption follows from that by detailed balance. “At once” marks a constant over kT/h, about 10¹³ s⁻¹, where this theory fails and no spread is given. A reaction's rate is how fast an unreacted site is converted for good, if that were its only reaction. A product can fall back until its by-product leaves, or until a further step uses it up, which is assumed to take a second. Only the time that a site spends unreacted is counted, so a rate can exceed that step's. The rate includes the wait for a molecule, so it can't exceed the collisions, and methods that all reach that limit may still differ on the barrier. Tunnelling, other conformers and a weakly bound molecule's free gliding are left out, so the spread isn't the whole error. These are single steps on an ideal face, and not rates of growth.", "celsius": [150, 250, 350, 450], "gas_pressure_Pa": 10, "log10_collisions_with_a_site_per_second": [4.7, 4.6, 4.6, 4.5], "the_whole_molecule": {"vibrations": "calculated", "entropy_of_adsorption_J_per_mol_K_at_250_C_and_1_bar": -106, "desorption": {"log10_prefactor_per_second_at_250_C": 13.9, "arrhenius_activation_energy_eV_at_250_C": {"r²SCAN+rVV10": 0.2, "rev-vdW-DF2": 0.19, "optB88-vdW": 0.32, "HSE06-D3(BJ)": 0.29, "ωB97M-V": 0.23}, "log10_rate_constant_per_second": {"r²SCAN+rVV10": [11.6, 12.1, 12.3, 12.5], "rev-vdW-DF2": [11.6, 12.1, 12.4, 12.6], "optB88-vdW": [10.2, 10.9, 11.4, 11.7], "HSE06-D3(BJ)": [10.4, 11.1, 11.6, 11.9], "ωB97M-V": [11.2, 11.7, 12.1, 12.3], "spread": [1.4, 1.2, 1.0, 0.9]}}, "log10_share_of_sites_taken_if_it_did_not_react": {"r²SCAN+rVV10": [-6.9, -7.5, -7.8, -8.0], "rev-vdW-DF2": [-7.0, -7.5, -7.8, -8.0], "optB88-vdW": [-5.5, -6.3, -6.8, -7.2], "HSE06-D3(BJ)": [-5.8, -6.5, -7.0, -7.3], "ωB97M-V": [-6.5, -7.1, -7.5, -7.8], "spread": [1.5, 1.2, 1.0, 0.8]}}, "reactions": [{"equation": "SiH₄ → SiH₃* + H*, opening one of the face's Si–O bonds", "note": "By r²SCAN+rVV10 at 350 °C its product mostly falls back, so its rate rests on the assumed further step, and would be higher if that is quicker.", "vibrations": "calculated", "over_its_transition_state_from_the_bound_molecule": {"log10_prefactor_per_second_at_250_C": 11.0, "arrhenius_activation_energy_eV_at_250_C": {"r²SCAN+rVV10": 0.36, "rev-vdW-DF2": 0.4, "optB88-vdW": 0.45, "HSE06-D3(BJ)": 0.39, "ωB97M-V": 0.46}, "log10_rate_constant_per_second": {"r²SCAN+rVV10": [6.7, 7.5, 8.1, 8.5], "rev-vdW-DF2": [6.3, 7.2, 7.8, 8.2], "optB88-vdW": [5.6, 6.6, 7.3, 7.8], "HSE06-D3(BJ)": [6.3, 7.2, 7.8, 8.2], "ωB97M-V": [5.5, 6.6, 7.3, 7.8], "spread": [1.2, 0.9, 0.8, 0.7]}}, "log10_reverse_rate_constant_per_second": {"r²SCAN+rVV10": [-4.9, -1.5, 0.9, 2.6], "rev-vdW-DF2": [-4.2, -0.9, 1.3, 2.9], "optB88-vdW": [-5.2, -1.7, 0.7, 2.4], "HSE06-D3(BJ)": [-4.7, -1.3, 1.0, 2.7], "ωB97M-V": [-6.0, -2.4, 0.1, 1.9], "spread": [1.8, 1.5, 1.2, 1.0]}, "log10_rate_of_first_reaching_its_product_per_site_per_second": {"r²SCAN+rVV10": [-0.2, 0.1, 0.3, 0.5], "rev-vdW-DF2": [-0.7, -0.3, 0.0, 0.2], "optB88-vdW": [0.0, 0.3, 0.5, 0.6], "HSE06-D3(BJ)": [0.5, 0.7, 0.8, 0.9], "ωB97M-V": [-1.0, -0.6, -0.2, 0.0], "spread": [1.5, 1.3, 1.0, 0.9]}, "log10_rate_per_site_per_second_if_it_were_the_only_reaction": {"r²SCAN+rVV10": [-0.2, 0.1, -0.6, -2.1], "rev-vdW-DF2": [-0.7, -0.4, -1.4, -2.7], "optB88-vdW": [0.0, 0.3, -0.3, -1.7], "HSE06-D3(BJ)": [0.5, 0.7, -0.2, -1.8], "ωB97M-V": [-1.0, -0.6, -0.6, -1.9], "spread": [1.5, 1.3, 1.2, 1.0]}}, {"equation": "SiH₄ → SiH₃* + H*", "note": "By r²SCAN+rVV10 at 350 °C its product mostly falls back, so its rate rests on the assumed further step, and would be higher if that is quicker.", "vibrations": "calculated and estimated", "over_its_transition_state_from_the_bound_molecule": {"log10_prefactor_per_second_at_250_C": 11.0, "log10_rate_constant_per_second": {"r²SCAN+rVV10": [6.7, 7.5, 8.0, 8.4], "rev-vdW-DF2": [6.2, 7.1, 7.7, 8.2], "optB88-vdW": [5.5, 6.5, 7.3, 7.8], "HSE06-D3(BJ)": [6.3, 7.2, 7.8, 8.2], "ωB97M-V": [5.5, 6.5, 7.2, 7.8], "spread": [1.2, 1.0, 0.8, 0.6]}}, "log10_rate_per_site_per_second_if_it_were_the_only_reaction": {"r²SCAN+rVV10": [-0.3, 0.0, -0.8, -2.3], "rev-vdW-DF2": [-0.8, -0.4, -1.6, -2.9], "optB88-vdW": [0.0, 0.2, -0.5, -1.9], "HSE06-D3(BJ)": [0.5, 0.6, -0.5, -2.0], "ωB97M-V": [-1.1, -0.6, -0.7, -2.1], "spread": [1.6, 1.2, 1.1, 1.0]}}]}, "run_times": ["placing of the adsorbate's starts, by geometry alone: 2 s on 4 vCPUs (AMD EPYC).", "relaxations with a learned potential, and not DFT, 2 runs (100 atoms): 1 to 11 s each on one shared H100.", "anneals by molecular dynamics, and relaxations with a learned potential, and not DFT, 3 runs (100 atoms): 12 to 85 s each on one shared H100.", "search for poses with the learned potential PET-MAD-S 1.6.0 and D3 (100 atoms): 1,038 s on 16 vCPUs (Intel Xeon).", "r²SCAN+rVV10 relaxation, with the learned potential PET-MAD choosing the steps, 11 runs (95 to 100 atoms): 37 to 512 s each on 16 vCPUs (AMD EPYC, Intel Xeon).", "r²SCAN+rVV10 single point, with a search for lower electronic states, 12 runs (95 to 100 atoms): 40 to 153 s each on 16 vCPUs (AMD EPYC, Intel Xeon).", "r²SCAN+rVV10 relaxation of a molecule in the DFT code, with the learned potential PET-MAD choosing the steps (5 atoms): 28 s on 8 vCPUs (AMD EPYC).", "r²SCAN+rVV10 single point of a molecule in the DFT code, with a search for lower electronic states (5 atoms): 35 s on 8 vCPUs (AMD EPYC).", "search for the step's paths with the learned potential PET-MAD and D3(BJ), 2 runs (100 atoms): 1,757 to 2,735 s each on 16 vCPUs (AMD EPYC, Intel Xeon).", "first guesses at the step's saddles with the learned potential PET-MAD and D3(BJ), 2 runs (100 atoms): 395 to 437 s each on 16 vCPUs (AMD EPYC).", "searches for saddles and their ends with a learned potential, and not DFT, 6 runs (100 atoms): 27 to 123 s each on one shared H100.", "turning groups about their bonds, with no energies, 2 runs: 3 s each on 4 vCPUs (AMD EPYC).", "checks of the proposed structures with the learned potential PET-MAD and D3(BJ), 2 runs (100 atoms): 207 to 217 s each on 8 vCPUs (AMD EPYC).", "r²SCAN+rVV10 search for saddles and their ends in the DFT code, with the learned potential PET-MAD choosing the steps, 2 runs (100 atoms): 340 to 1,787 s each on 32 vCPUs (AMD EPYC, Intel Xeon).", "rev-vdW-DF2 single point of a molecule in the DFT code, with a search for lower electronic states (5 atoms): 46 s on 8 vCPUs (Intel Xeon).", "optB88-vdW single point of a molecule in the DFT code, with a search for lower electronic states (5 atoms): 34 s on 8 vCPUs (Intel Xeon).", "HSE06-D3(BJ) single point of a molecule in the DFT code, with a search for lower electronic states (5 atoms): 45 s on 8 vCPUs (Intel Xeon).", "ωB97M-V single point of a molecule in the DFT code, with a search for lower electronic states (5 atoms): 125 s on 8 vCPUs (Intel Xeon).", "rev-vdW-DF2 single point, with a search for lower electronic states, 2 runs (95 to 100 atoms): 30 to 39 s each on 16 vCPUs (AMD EPYC).", "optB88-vdW single point, with a search for lower electronic states, 2 runs (95 to 100 atoms): 43 to 77 s each on 16 vCPUs (Intel Xeon).", "HSE06-D3(BJ) single point, with a search for lower electronic states, 2 runs (95 to 100 atoms): 359 to 733 s each on 16 vCPUs (Intel Xeon).", "ωB97M-V single point, with a search for lower electronic states, 2 runs (95 to 100 atoms): 1,075 to 1,268 s each on 16 vCPUs (Intel Xeon).", "rev-vdW-DF2 single points on 4 structures in the DFT code, with a search for lower electronic states (100 atoms): 111 s on 16 vCPUs (AMD EPYC).", "optB88-vdW single points on 4 structures in the DFT code, with a search for lower electronic states (100 atoms): 124 s on 16 vCPUs (AMD EPYC).", "HSE06-D3(BJ) single points on 4 structures in the DFT code, with a search for lower electronic states (100 atoms): 518 s on 16 vCPUs (AMD EPYC).", "ωB97M-V single points on 4 structures in the DFT code, with a search for lower electronic states (100 atoms): 1,784 s on 16 vCPUs (AMD EPYC).", "rev-vdW-DF2 single points on 3 structures in the DFT code, with a search for lower electronic states (100 atoms): 93 s on 16 vCPUs (AMD EPYC).", "optB88-vdW single points on 3 structures in the DFT code, with a search for lower electronic states (100 atoms): 83 s on 16 vCPUs (AMD EPYC).", "HSE06-D3(BJ) single points on 3 structures in the DFT code, with a search for lower electronic states (100 atoms): 775 s on 16 vCPUs (Intel Xeon).", "ωB97M-V single points on 3 structures in the DFT code, with a search for lower electronic states (100 atoms): 1,482 s on 16 vCPUs (AMD EPYC).", "r²SCAN+rVV10 force constants by finite differences in the DFT code, 5 runs (95 to 100 atoms): 198 to 1,052 s each on 16 vCPUs (AMD EPYC, Intel Xeon).", "r²SCAN+rVV10 force constants by finite differences in the DFT code (5 atoms): 286 s on 8 vCPUs (Intel Xeon).", "single points of a molecule or a capped cluster in HSE06-D3(BJ), ωB97M-V, r²SCAN+rVV10, in a triple-zeta basis, in the DFT code, 9 runs (5 to 17 atoms): 8 to 33 s each on 8 vCPUs (AMD EPYC, Intel Xeon).", "CCSD(T) of a molecule or a capped cluster in a triple-zeta basis, with MP2 in a quadruple-zeta one, in the DFT code, 8 runs (12 to 17 atoms): 35 to 154 s each on 16 vCPUs (AMD EPYC, Intel Xeon).", "CCSD(T) of a molecule or a capped cluster in a triple-zeta basis, with MP2 in a quadruple-zeta one, in the DFT code (5 atoms): 5 s on 8 vCPUs (AMD EPYC)."]}